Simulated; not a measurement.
{"material": "amorphous Zr₄₂Ta₃₀Ca₂₀Mg₈", "family": "amorphous metals", "design": {"base": "Zr", "second": "Ta", "second_percent": 30, "third": "Ca", "third_percent": 20, "fourth": "Mg", "fourth_percent": 8}, "nominal_atomic_percent": {"Ca": 20.0, "Mg": 8.0, "Ta": 30.0, "Zr": 42.0}, "method": "One cell of this glass, which learned potentials quenched from the melt and DFT then relaxed. One cell's values scatter about the glass's. So fast a quench leaves more disorder than a real glass has, and the composition may really crystallise or unmix. VASP then calculated the cells in r²SCAN at one k-point, without spin. A cell counts as relaxed if no force is over 0.15 eV/Å. For the moduli, our DFT code relaxed the atoms of this cell further, to a tolerance of 0.01 eV/Å, in r²SCAN at one k-point, at VASP's volume and with spin treated as in VASP. Atoms moved by up to 0.58 Å, so the moduli are of a slightly different structure from the other values'. Our DFT code then relaxed the atoms again under each of six strains, at ±1%. A cell gives no moduli if an atom then moves by over 0.15 Å. One k-point is coarse for a metal, so a finer mesh could move the moduli either way. The moduli are Voigt's averages, an upper bound. Neighbours are counted within the mean of their solid-angle shells, and their means are over the atoms. The mean bond length averages each kind of bond's median. The formation energy is from the elements' crystals and molecules, whose runs had their own cutoff and k-meshes, with no correction.", "check_against_measurements": {"summary": "Against measurements on amorphous metals, this method's mean error, and its root-mean-square error in a change, were: density 3% high and 9% (31 cases); Young's modulus 9% low and 17% (58 cases, and 2 with no value). Over amorphous materials of all sorts, they were 1% high and 2% for 50 bond lengths, and 1% high and 13% for 53 coordination numbers. No formation energy or thermal conductivity was compared. Magnetisations were compared almost only for alloys rich in Fe, Co and Ni. The spins start parallel, so a dilute alloy can keep a moment here and really be no ferromagnet, as Co₄₅Y₅₅ did, with 0.12 T. Moduli for which DFT relaxed the atoms under strain, as here, weren't compared with measurements. In those that were, a learned potential proposed how the atoms shift, which relaxes them less fully, and so gives stiffer values. So this record's method is probably further below measured moduli, on average, than that comparison shows.", "properties": {"density": {"bar": "missed, with an error in a change of 9%, against a bar of 5.5% and 80% for predicting no change", "least_change_taken_as_resolved": "10%"}, "Young's modulus": {"bar": "unchecked", "least_change_taken_as_resolved": "22%"}}}, "caution": "Some of these results are doubtful; see the notes after them.", "atoms_in_the_cell": {"Ca": 20, "Mg": 8, "Ta": 30, "Zr": 42}, "density_g_per_cm3": 6.682, "youngs_modulus_gpa": 37.953, "mean_coordination": 12.06, "mean_bond_length_angstrom": 3.242, "formation_energy_ev_per_atom": 0.294, "bulk_modulus_gpa": 47.791, "shear_modulus_gpa": 13.875, "failures": [], "structure_from_the_learned_potential": {"cubic_cell_side_angstrom": 13.786, "positions_angstrom": {"Ca": [[8.022, 4.868, 7.362], [4.563, 9.941, 5.876], [9.237, 1.27, 8.046], [2.317, 8.255, 8.459], [10.693, 5.401, 4.47], [0.072, 6.128, 6.574], [10.889, 0.156, 5.276], [1.158, 3.719, 9.262], [4.589, 3.433, 7.704], [6.551, 7.279, 4.383], [5.655, 7.448, 8.241], [2.225, 11.751, 3.976], [11.619, 3.751, 7.874], [6.871, 1.156, 5.606], [5.397, 4.337, 2.75], [2.682, 0.023, 9.562], [0.502, 0.654, 6.72], [0.117, 3.294, 3.708], [8.82, 2.917, 2.816], [3.248, 1.454, 3.751]], "Mg": [[13.554, 9.897, 2.456], [1.254, 8.92, 5.17], [2.333, 8.572, 1.813], [0.038, 6.731, 3.136], [13.447, 13.408, 3.547], [3.521, 5.801, 10.271], [4.121, 13.173, 6.704], [8.011, 9.13, 7.169]], "Ta": [[6.978, 2.678, 9.98], [11.835, 6.815, 9.298], [6.426, 5.188, 10.519], [2.761, 7.338, 12.908], [10.092, 5.714, 12.98], [9.695, 10.165, 11.414], [5.282, 11.594, 11.508], [10.541, 9.358, 9.021], [12.908, 9.151, 7.465], [3.978, 10.148, 13.561], [0.823, 9.261, 12.909], [7.122, 10.315, 9.803], [7.298, 6.553, 12.749], [8.0, 12.384, 11.763], [12.049, 8.636, 4.789], [1.556, 11.489, 0.591], [12.331, 1.211, 12.917], [1.854, 4.635, 12.379], [4.576, 11.018, 8.834], [9.393, 8.454, 4.304], [0.17, 3.333, 0.392], [6.737, 11.798, 7.218], [7.975, 9.093, 1.929], [3.853, 12.808, 1.487], [9.426, 8.3, 13.449], [7.077, 9.7, 12.827], [13.087, 11.184, 5.583], [11.626, 7.787, 11.701], [10.367, 3.093, 13.33], [1.134, 1.884, 11.959]], "Zr": [[11.036, 12.641, 11.543], [2.378, 5.319, 1.368], [4.744, 5.122, 13.142], [10.467, 7.337, 7.034], [1.423, 11.172, 7.709], [6.521, 12.166, 0.656], [9.002, 0.585, 0.172], [4.231, 2.827, 11.103], [9.256, 1.412, 11.129], [9.425, 11.253, 0.424], [4.996, 10.147, 2.447], [13.702, 6.569, 13.769], [9.333, 4.451, 10.507], [8.591, 7.557, 10.382], [11.693, 4.81, 1.459], [0.572, 7.007, 10.823], [8.493, 6.168, 1.658], [12.32, 12.583, 0.926], [7.465, 3.494, 12.913], [6.296, 13.519, 9.385], [9.206, 12.075, 8.962], [3.265, 2.506, 0.244], [5.373, 7.686, 0.852], [8.631, 13.294, 2.844], [12.48, 1.18, 10.1], [11.055, 7.933, 1.955], [3.188, 13.377, 12.64], [12.061, 10.076, 13.442], [12.255, 12.044, 8.28], [11.631, 1.625, 1.9], [10.783, 10.866, 3.279], [2.531, 10.459, 11.037], [10.358, 10.675, 6.263], [5.144, 8.307, 11.27], [12.556, 4.32, 11.648], [5.592, 12.756, 3.734], [0.233, 12.643, 11.944], [6.032, 1.176, 1.663], [13.14, 9.949, 10.357], [7.731, 10.83, 4.43], [6.112, 0.756, 12.378], [1.036, 0.495, 0.939]]}}, "structure_relaxed_by_dft": {"cubic_cell_side_angstrom": 13.66, "positions_angstrom": {"Ca": [[7.879, 4.738, 7.161], [4.53, 9.769, 5.682], [9.164, 1.165, 7.953], [2.351, 8.031, 8.212], [10.564, 5.169, 4.459], [0.03, 5.959, 6.571], [10.685, 0.077, 5.148], [1.116, 3.739, 9.178], [4.383, 3.437, 7.521], [6.466, 7.221, 4.327], [5.607, 7.321, 8.052], [2.241, 11.626, 4.028], [11.478, 3.611, 7.817], [6.758, 1.314, 5.586], [5.371, 4.366, 2.783], [2.588, 0.014, 9.487], [0.51, 0.812, 6.695], [0.171, 3.311, 3.756], [8.699, 2.79, 2.826], [3.191, 1.566, 3.776]], "Mg": [[13.47, 9.75, 2.53], [1.271, 8.711, 5.137], [2.509, 8.51, 1.939], [0.079, 6.668, 3.117], [13.419, 13.358, 3.684], [3.485, 5.796, 10.21], [3.994, 13.199, 6.581], [7.973, 9.07, 7.121]], "Ta": [[6.927, 2.6, 9.868], [11.597, 6.67, 9.458], [6.347, 5.087, 10.399], [2.789, 7.299, 12.808], [10.117, 5.745, 12.636], [9.382, 10.07, 11.255], [5.146, 11.577, 11.289], [10.58, 9.339, 9.016], [12.795, 8.959, 7.527], [3.951, 10.04, 13.321], [0.889, 9.179, 12.945], [6.821, 10.276, 9.597], [7.27, 6.461, 12.564], [7.844, 12.407, 11.48], [11.952, 8.384, 4.844], [1.564, 11.382, 0.734], [12.175, 1.05, 12.88], [1.801, 4.622, 12.3], [4.368, 11.001, 8.622], [9.393, 8.219, 4.31], [0.097, 3.24, 0.388], [6.579, 11.753, 6.999], [8.065, 8.848, 2.06], [3.827, 12.664, 1.555], [9.246, 8.213, 13.338], [6.912, 9.711, 12.652], [12.99, 10.922, 5.56], [11.566, 7.976, 11.738], [10.334, 3.128, 13.298], [1.072, 1.843, 11.924]], "Zr": [[10.884, 12.449, 11.384], [2.37, 5.218, 1.379], [4.768, 5.03, 13.072], [10.366, 7.162, 7.076], [1.424, 11.022, 7.585], [6.385, 12.212, 0.428], [9.034, 0.638, 0.249], [4.202, 2.868, 10.921], [9.322, 1.431, 11.041], [9.253, 11.113, 0.414], [5.223, 10.146, 2.279], [13.56, 6.456, 13.631], [9.263, 4.409, 10.258], [8.469, 7.504, 10.163], [11.646, 4.864, 1.448], [0.531, 7.116, 10.775], [8.491, 5.902, 1.538], [12.15, 12.473, 1.205], [7.472, 3.45, 12.836], [6.161, 13.494, 9.13], [8.992, 11.87, 8.752], [3.254, 2.479, 0.197], [5.458, 7.706, 0.767], [8.412, 13.027, 2.75], [12.446, 1.093, 10.064], [11.004, 7.828, 1.833], [3.182, 13.243, 12.623], [12.019, 10.192, 13.342], [12.113, 12.044, 8.177], [11.598, 1.694, 1.978], [10.64, 10.646, 3.29], [2.515, 10.154, 10.78], [10.317, 10.576, 6.22], [5.098, 8.236, 11.138], [12.41, 4.247, 11.508], [5.563, 12.742, 3.73], [0.308, 12.525, 11.946], [5.909, 1.254, 1.623], [13.118, 10.084, 10.3], [7.721, 10.697, 4.459], [5.955, 0.882, 12.189], [1.035, 0.501, 1.048]]}}, "notes_on_the_results": {"known_limit": "A later test found that the cells of amorphous Zr₄₂Ta₃₀Ca₂₀Mg₈ have partly unmixed. On average, Ca is 45% of the atoms in a cell's richer half and 2% in the other, where a random mix would give about 27% and 13%. The means over the cells may therefore depend on their size, and needn't be a uniform film's."}, "run_times": ["tight r²SCAN relaxation in our DFT code, 6 runs (100 atoms): 61 to 219 s each on 16 vCPUs (AMD EPYC, Intel Xeon).", "r²SCAN relaxations in our DFT code at a strain of each sign, 29 runs (100 atoms): 79 to 402 s each on 16 vCPUs (AMD EPYC, Intel Xeon)."]}